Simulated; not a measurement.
{"formula": "CuMgPtO4", "space_group": "Imma", "property": "electronic permittivity and Born charges", "method": {"name": "HSE06 perturbation theory, with the ions held, on the structure from r²SCAN, in its magnetic order and averaged over that order's domains", "program": "dft", "known_error": "In our tests of HSE06 on 15 magnetic insulators, beside four in which it gave no value or didn't finish, the electronic permittivity was typically 6% from the measured one, and no crystal's mean error was much over 10%, except in two compounds of Eu, whose values were 20 and 51% too high."}, "notes": ["HSE06, or a U, can also open a gap in a crystal that is really a metal, and an insulator's response then doesn't apply to it.", "The indices and the reflectance, at normal incidence, hold well below the gap and above the vibrations, and the polarisability is by Clausius and Mossotti's relation. A single permittivity is a mean over directions, and the single index and the reflectance follow from the mean electronic permittivity. The principal indices are listed lowest first, and the birefringence is their spread.", "Tensors have x along a and y in the plane of a and b, and a Born tensor is that of the atom at its site's listed position, with a row for each direction of the field. An element's sites are numbered in the structure's order.", "The structure's stability wasn't tested in HSE06.", "The remaining notes are on the crystal's structure and ground state.", "r²SCAN binds monovalent Cu in oxides too weakly against divalent Cu and the metal, by about 0.1 eV for each Cu atom in our test against measurement. So it makes Cu₂O unstable against CuO and Cu, though the real one is stable.", "The ground state's band edges weren't searched for again with spin–orbit coupling, so its gap with that may be too wide. The ground state's two gaps alone don't show whether spin–orbit coupling has inverted the bands.", "Without a U, r²SCAN can turn an insulating oxide or halide with moments into a metal.", "r²SCAN can give a metal moments that are too large, or that the real one lacks, and can choose the wrong order."], "caution": "Some of these results are doubtful; see the notes after them.", "structure": {"cell": {"a": 5.967, "b": 5.962, "c": 8.702}, "sites": [["Cu", "4e", 0, 0.25, 0.6475], ["Mg", "4c", 0.25, 0.25, 0.25], ["Pt", "4a", 0, 0, 0], ["O", "8h", 0, 0.0127, 0.2312], ["O", "8i", 0.2305, 0.25, 0.0107]], "relaxed_in": "r²SCAN", "starting_structure": "a calculated one, made by putting other elements into a structure from the Materials Project or the Crystallography Open Database and relaxing it with the learned potential PET-OMat"}, "values": {"electronic_permittivity": 4.9, "refractive_index": 2.21, "principal_refractive_indices": [2.018, 2.174, 2.428], "birefringence": 0.41, "reflectance_below_the_gap": 0.143, "electronic_polarisability_Å3_per_formula_unit": 10.4, "electronic_permittivity_tensor": [[4.07, 0, 0], [0, 5.9, 0], [0, 0, 4.73]], "born_charges_e": [{"site": "Cu", "mean": 2.43, "tensor": [[2.84, 0, 0], [0, 2.29, 0], [0, 0, 2.15]]}, {"site": "Mg", "mean": 2.11, "tensor": [[2.0, 0, 0.75], [0, 2.32, 0], [0.88, 0, 2.02]]}, {"site": "Pt", "mean": 2.78, "tensor": [[1.9, 0, 0], [0, 4.1, 0], [0, -0.13, 2.35]]}, {"site": "O1", "mean": -1.79, "tensor": [[-1.24, 0, 0], [0, -1.86, 0.49], [0, 0.2, -2.28]]}, {"site": "O2", "mean": -1.87, "tensor": [[-2.13, 0, 0.13], [0, -2.5, 0], [0.29, 0, -0.98]]}]}, "ground_state": {"method": "r²SCAN", "program": "dft", "energy_above_hull_meV_per_atom": 72, "magnetic_order": "antiferromagnetic"}, "notes_on_the_results": {"notes": ["The crystal has no gap in r²SCAN, and a separate run found one of 2.10 eV in HSE06. That gap is without spin–orbit coupling, which could narrow or close it.", "Where the gap without exact exchange is narrow or closed, as it is here, HSE06's electronic permittivity can be far off.", "Spin–orbit coupling may invert the bands, and these values, which leave it out, could then be far off.", "The remaining notes are on the crystal's structure and ground state.", "Started from a learned potential's guess instead, DFT relaxes the crystal into another form, with space group Imma and 10.74 Å³ per atom, which is 14 meV per atom lower, and which the energy above the hull doesn't count."]}, "run_times": {"this_property": ["HSE06 single point (28 atoms, 24 k-points, spin-polarised): 56 s on 16 vCPUs (AMD EPYC).", "HSE06 DFPT permittivity and Born charges with their ground state (28 atoms, 24 k-points, further k-points of its own for the field's response, spin-polarised): 30 min on 32 vCPUs (Intel Xeon).", "Together these used 16 vCPU-hours."]}}